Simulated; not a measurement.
{"formula": "GaAlAs2", "space_group": "I-42d", "property": "point defect", "of": {"defect": "Mg on Ga's site"}, "method": {"name": "DD-RSH-CAM supercell at one k-point, with the atoms held where r²SCAN left them after a search in PBEsol, and corrected for its size", "program": "VASP 6.6.1, with our DFT code for the band gap and the permittivities, and pydefect 0.10.1 for the correction", "known_error": "Four deep acceptors' levels were 0.4 to 1.2 eV deeper than measured."}, "notes": ["Charges from +1 to −1 were calculated, in a supercell of 48 atoms whose images lie 10.6 Å apart. There, at one mean-value k-point, away from Γ, VASP relaxed eight defect structures with PBEsol, and then, with r²SCAN, the best at each charge that the defect held. A relaxation stops, often at its first step in the second functional, once it is predicted to gain under 4 meV more in the first or 8 meV in the second, and that gain is counted. One that runs out of steps may have up to 50 meV left. The size correction (after Kumagai and Oba) uses a static permittivity of 11.7.", "Only the nearest neighbours are listed, so longer bonds may be left out.", "The remaining notes are on the crystal's structure and ground state.", "The gap in r²SCAN is typically 20 to 30% too narrow, by our tests."], "caution": "Some of these results are doubtful; see the notes after them.", "structure": {"cell": {"a": 5.672, "c": 11.349}, "sites": [["Ga", "4a", 0, 0, 0], ["Al", "4b", 0, 0, 0.5], ["As", "8d", 0.2501, 0.25, 0.125]], "relaxed_in": "r²SCAN", "starting_structure": "a calculated one from the Alexandria database"}, "values": {"host_band_gap_eV": 2.13, "stable_charges": [0, -1], "transition_levels": [{"charges": "0/-1", "above_valence_band_eV": null, "below_conduction_band_eV": null}]}, "ground_state": {"method": "r²SCAN", "program": "our DFT code", "energy_above_hull_meV_per_atom": 4, "magnetic_order": "none"}, "notes_on_the_results": {"notes": ["VASP then ran DD-RSH-CAM on two of the defect's structures and on the perfect cell, with the atoms held. Those are the states that were stable in r²SCAN or might become so, and the hybrid hasn't tested any other charge. The valence-band top is the perfect cell's highest level, moved by r²SCAN's step from its k-point to the true top, and the gap of 2.1 eV is DD-RSH-CAM's by our DFT code. DD-RSH-CAM's share of exact exchange falls from 100% at short range to 10% at long range, which is the inverse of the crystal's electronic permittivity, and is half way between at 0.4 Å.", "A carrier is widely spread in the hybrid. In so small a cell its exchange with itself and the size correction then make its level too deep, so that isn't settled. In our tests such acceptors came out 0.15 to 0.35 eV deeper than measured.", "As the Fermi level rises through the gap, the defect's charge goes from 0 to −1. (0/−1) isn't settled, and came out 0.10 eV above the valence-band top and 2.03 eV below the conduction-band bottom. No positive state was found to be stable in the gap.", "Counting from the valence-band top, the study from r²SCAN's energies, in HSE06's gap of 2.1 eV, has (0/−1) shallow, about 0.052 eV from the valence-band top by a hydrogen-like model.", "At a charge of −1, it has 4 As at 2.54 Å, where Ga had 4 As at 2.46 Å. At a charge of 0, with one unpaired electron and 38% of the atoms' spin on two As, it has 4 As at 2.53 to 2.60 Å, where Ga had 4 As at 2.46 Å.", "At a charge of 0 a carrier has a wide orbital, which in so small a cell gains up to 0.19 eV too much by exchange with itself, so it may be bound that much less.", "Another form of this crystal is 1 meV per atom lower, so this one may be unstable to a distortion that this supercell can't hold."]}, "run_times": {"this_property": ["Our DFT code, r²SCAN DFPT permittivity and Born charges with their ground state (8 atoms, 75 k-points, 7×7×7 k-mesh for the density and further k-points of its own for the field's response): 2.0 min on 4 vCPUs (AMD EPYC).", "Our DFT code, RPA@r²SCAN dielectric matrix at one q-point with its ground state (8 atoms, 4 k-points, 762 empty bands, 150 eV screening cutoff): 14 s on 16 vCPUs (AMD EPYC).", "Our DFT code, DD-RSH-CAM single point (8 atoms, 75 k-points): 30 s on 16 vCPUs (AMD EPYC).", "Our DFT code, DD-RSH-CAM's screened stand-in single point with band energies (8 atoms, 75 k-points, bands at 3 k-points): 57 s on 16 vCPUs (AMD EPYC).", "Our DFT code, r²SCAN single point (8 atoms, 75 k-points): 6 s on 4 vCPUs (AMD EPYC).", "Our DFT code, HSE06 single point with band energies (8 atoms, 75 k-points, bands at 3 k-points): 44 s on 16 vCPUs (AMD EPYC).", "Our DFT code, r²SCAN single point with band energies (8 atoms, 5×5×5 k-mesh, bands at 4 k-points): 7 s on 4 vCPUs (AMD EPYC).", "Our DFT code, r²SCAN DFPT Γ-point phonons, permittivity and Born charges with their ground state (8 atoms, 75 k-points, 7×7×7 k-mesh for the density and further k-points of its own for the field's response): 45 s on 16 vCPUs (AMD EPYC).", "pydefect, finite-size charge corrections, 8 runs: 1 to 3 s each on 4 vCPUs (AMD EPYC), summing to 17 s.", "Its runs, timed or not, include those on the perfect crystal, and the semilocal search for the defect's structures."]}}